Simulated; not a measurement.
{"formula": "ZnMnGa4Se8", "space_group": "P-4", "property": "lattice thermal conductivity", "of": {"temperature_K": 300}, "method": {"name": "the phonons' Boltzmann equation with three-phonon, four-phonon and isotope scattering but none by spins, and wave-like tunnelling between branches, on forces from r²SCAN+rVV10", "program": "The DFT code, phono3py 4.13 and FourPhonon 1.3, with our own scripts for the force constants", "known_error": "In our test of r²SCAN near 300 K on 44 crystals that are bonded in three dimensions, it lay typically 13% above single crystals' measured values and 50% above polycrystals', and one in ten was off by a factor of 2. None of those was a metal or a magnet, or held hydrogen."}, "notes": ["The crystal is taken as perfectly ordered, and any mixing of its elements on one kind of site, as in a solid solution, would usually lower the conductivity, and greatly if their masses differ widely.", "The conductivity is a mean over directions, for the perfect lattice as it is at 0 K, whether or not that survives to this temperature.", "The force constants were fitted to the forces in 50 randomly displaced supercells, with Born charges found by perturbation theory with PBEsol+U, on the crystal as relaxed in that, with a U of 3.9 eV on Mn.", "The strongest bonds set the cubic forces' share, which says little of a loosely held atom.", "The carriers' medians are weighted by the heat that each mode carries, and that of the free path needn't be the product of the other two. These medians follow whichever modes still carry the heat, so more scattering can raise them.", "Branches are counted from the lowest at each wavevector.", "The phonons' mesh has 605 wavevectors, and a listed mode's share of the heat is that of all its equivalent wavevectors together. The modes nearest Γ also stand for the longer waves that the mesh misses, so their shares, and those of the lowest frequencies, depend on the mesh.", "Tunnelling between branches is in the conductivity, and is left out of the shares of the heat and of the medians.", "The grains' walls are taken to scatter every phonon. The values by axis within one grain include tunnelling.", "An element's sites are numbered in the order in which the structure lists them.", "The heat capacity and the diffusivity too are the vibrations' alone.", "Wavevectors q are in the reciprocal axes of the conventional cell.", "The remaining notes are on the crystal's structure and ground state.", "Without a U, the gap in r²SCAN+rVV10 of a compound with moments on an open d shell can be several times too narrow.", "r²SCAN+rVV10 can choose the wrong magnetic order, or give one to a crystal that really has none."], "values": {"conductivity_W_per_m_K": 6.6, "conductivity_by_axis_W_per_m_K": {"a": 6.0, "b": 6.0, "c": 7.7}, "isotopically_pure_conductivity_W_per_m_K": 6.8, "conductivity_in_100_nm_grains_W_per_m_K": 3.4, "conductivity_by_axis_within_one_100_nm_grain_W_per_m_K": {"a": 3.1, "b": 3.1, "c": 3.9}, "frequency_below_which_heat_is_carried_in_100_nm_grains_cm-1": {"50%": 47, "90%": 89}, "percent_of_heat_by_the_lowest_three_branches_in_100_nm_grains": 61, "lattice_thermal_diffusivity_mm2_per_s": 4.1, "isochoric_heat_capacity_MJ_per_m3_K": 1.62, "heat_carriers": {"median_free_path_nm": 100, "median_speed_km_per_s": 2.1, "median_lifetime_ps": 43, "percent_of_heat_capacity_that_carries_half_the_heat": 1.0}, "frequency_below_which_heat_is_carried_cm-1": {"50%": 38, "90%": 71}, "percent_of_heat_by_frequency_cm-1": {"0 to 20": 17, "20 to 30": 20, "30 to 40": 18, "40 to 50": 18, "50 to 60": 12, "60 to 70": 5, "70 to 80": 3, "80 to 90": 3, "90 to 100": 2, "over 100": 3}, "percent_of_heat_by_branch": {"1": 27, "2": 23, "3": 26, "4": 6, "5": 5, "6": 2, "7 to 42": 11}, "modes_that_carry_the_most_heat": [{"branch": 3, "at": "q = (1/11, 0, 1/5)", "equivalent_wavevectors": 8, "frequency_cm-1": 33, "speed_km_per_s": 3.8, "lifetime_ps": 62, "percent_of_heat": 3.6}, {"branch": 3, "at": "q = (1/11, 0, 0)", "equivalent_wavevectors": 4, "frequency_cm-1": 19, "speed_km_per_s": 3.5, "lifetime_ps": 130, "percent_of_heat": 3.4}, {"branch": 1, "at": "q = (1/11, 0, 0)", "equivalent_wavevectors": 4, "frequency_cm-1": 13, "speed_km_per_s": 2.4, "lifetime_ps": 230, "percent_of_heat": 3.0}, {"branch": 2, "at": "q = (1/11, 0, 0)", "equivalent_wavevectors": 4, "frequency_cm-1": 14, "speed_km_per_s": 2.5, "lifetime_ps": 210, "percent_of_heat": 2.8}, {"branch": 1, "at": "q = (1/11, 0, 1/5)", "equivalent_wavevectors": 8, "frequency_cm-1": 14, "speed_km_per_s": 1.8, "lifetime_ps": 200, "percent_of_heat": 2.4}, {"branch": 3, "at": "q = (0, 0, 1/5)", "equivalent_wavevectors": 2, "frequency_cm-1": 22, "speed_km_per_s": 3.6, "lifetime_ps": 110, "percent_of_heat": 1.9}, {"branch": 2, "at": "q = (1/11, 0, 1/5)", "equivalent_wavevectors": 8, "frequency_cm-1": 22, "speed_km_per_s": 2.6, "lifetime_ps": 70, "percent_of_heat": 1.9}, {"branch": 3, "at": "q = (1/11, 1/11, 1/5)", "equivalent_wavevectors": 8, "frequency_cm-1": 41, "speed_km_per_s": 3.8, "lifetime_ps": 36, "percent_of_heat": 1.9}], "heat_capacity_weighted_anharmonic_linewidth_percent_of_frequency": 0.78, "cubic_forces_at_classical_thermal_displacements_percent_of_harmonic": 18, "four_phonon_percent_of_heat_carrying_phonons_scattering": 8, "tunnelling_percent_of_conductivity": 1}, "structure": {"cell": {"a": 5.584, "c": 10.842}, "sites": [["Zn", "1a", 0, 0, 0], ["Mn", "1d", 0.5, 0.5, 0.5], ["Ga", "1b", 0, 0, 0.5], ["Ga", "1c", 0.5, 0.5, 0], ["Ga", "2g", 0, 0.5, 0.2478], ["Se", "4h", 0.2309, 0.2527, 0.6359], ["Se", "4h", 0.2423, 0.7345, 0.8678]], "relaxed_in": "r²SCAN+rVV10", "starting_structure": "a calculated one from the Materials Project"}, "ground_state": {"method": "r²SCAN+rVV10", "program": "dft", "energy_above_hull_meV_per_atom": 1, "magnetic_order": "antiferromagnetic"}, "notes_on_the_results": {"notes": ["The forces are those of the antiferromagnetic state that was calculated, at 0 K. Its spins then have less symmetry than the crystal, so the fit averages the force constants over their domains, and misses the harmonic forces by 0.8%. Heat that the spins carry is left out, and so is their scattering of phonons. That scattering would lower the lattice's part, above all where the spins are disordered. In our test at 300 K, MnF₂, MnO and MnTe, and NiO and Fe₂O₃ with a U, came out at 0.7 to 1.4 times their measured conductivities, but Cr₂O₃ at 3.4 times.", "The conductivity would be 9% higher without four-phonon scattering, and 1% lower in the relaxation-time approximation.", "Our own correction for the longest sound waves, which phono3py's mesh samples poorly, gives 12% of the conductivity.", "By the fitted force constants, the lowest optical mode at Γ is 62 cm⁻¹, moving the atoms mostly perpendicular to c, with 52% of its kinetic energy on Se (33% on Se1 and 19% on Se2), 22% on Ga, 15% on Mn and 11% on Zn; and the lowest mode of the waves that double the cell, at Z, is 37 cm⁻¹, moving the atoms mostly perpendicular to c, with 59% of its kinetic energy on Se (45% on Se2 and 14% on Se1), 27% on Ga (14% on Ga3 and 11% on Ga2) and 12% on Zn. Under 40 cm⁻¹ the fit can be off by tens of cm⁻¹, and can hide a weak instability. A mode can be low because its atoms are heavy, so these shares needn't show which atom is held most loosely.", "A separate calculation of its harmonic spectrum, by frozen waves, found no imaginary mode at its own wavevectors."]}, "run_times": {"this_property": ["Drawing of randomly displaced supercells: 2 s on 4 vCPUs (AMD EPYC).", "r²SCAN+rVV10 single point, 54 runs (spin-polarised): from 47 s (84 atoms, 3 k-points) to 2.9 min (140 atoms, 2×2×2 k-mesh) on 16 vCPUs, summing to 84 min.", "PBEsol+U single point (28 atoms, 16 k-points, spin-polarised): 41 s on 4 vCPUs (AMD EPYC).", "PBEsol+U single point (28 atoms, 64 k-points, spin-polarised): 43 s on 16 vCPUs (AMD EPYC).", "PBEsol+U relaxation (28 atoms, 16 k-points, spin-polarised, 5 steps): 28 s on 16 vCPUs (AMD EPYC).", "PBEsol+U single point with band energies, 2 runs (28 atoms, 64 k-points, spin-polarised): 47 s (bands at 5 k-points) and 85 s (bands at 50 k-points) on 16 vCPUs (AMD EPYC).", "PBEsol+U DFPT permittivity and Born charges with their ground state (28 atoms, 24 k-points, further k-points of its own for the field's response, spin-polarised): 4.6 min on 16 vCPUs (AMD EPYC).", "phono3py and FourPhonon, phonon Boltzmann transport with three-phonon scattering and randomly sampled four-phonon processes, after a fit of force constants to given forces (14 atoms, 605 three-phonon q-points): 4.3 min on 16 vCPUs (AMD EPYC).", "Together these used 26 vCPU-hours."]}}